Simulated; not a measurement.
{"formula": "SrCoP", "space_group": "P4/nmm", "property": "surface energy and work function", "of": {"face": "(0 0 1)", "termination": "Sr, with P at 1.51 Å beneath it as cut"}, "method": {"name": "r²SCAN+rVV10 on a slab", "program": "dft", "known_error": "In our r²SCAN tests on four faces of Fe and Ni, work functions were 0.25 to 1.0 eV too low, and Fe's mean surface energy matched measurement; other magnets' are untested."}, "notes": ["The slab was started in the crystal's magnetic order, and no other was tried at the face.", "The surface stress is rough: in our test on one face of a metal, it went from 0.8 to 1.9 N/m with the mesh and the thickness.", "Layers, chains or molecules can stay where the learned potential left them, with forces under the limit, so the outer atoms' moves are unsure.", "The moments are sizes, for each element's outermost atoms, however deep those lie. Each is within a sphere whose radius is about 0.4 of its atom's shortest bond, so a change in that bond at the face changes the value by that alone.", "The cut breaks no bond between nearest neighbours.", "The slab is bare and stoichiometric. A learned potential (PET-OMat) chose its cut and starting positions, from which r²SCAN+rVV10 relaxed it. A reconstruction may have been missed, and no other thickness was tried.", "The remaining notes are on the crystal's structure and ground state.", "r²SCAN puts the magnetic metals Cr, Fe and Co too low in energy beside many of their compounds, so one that has been made can seem unstable, most of all where that element is among its competing phases.", "r²SCAN+rVV10 can give a metal moments that are too large, or that the real one lacks, and can choose the wrong order."], "caution": "The crystal's structure or ground state is in some doubt; see the notes after the results.", "structure": {"origin_choice": 2, "cell": {"a": 3.812, "c": 8.933}, "sites": [["Sr", "2c", 0.25, 0.25, 0.2941], ["Co", "2a", 0.75, 0.25, 0], ["P", "2c", 0.25, 0.25, 0.8744]], "relaxed_in": "r²SCAN+rVV10", "starting_structure": "a calculated one from the Alexandria database", "slab": {"atoms": 12, "thickness_A": 17.9, "surface_cell": {"a": 3.81, "b": 3.81, "gamma": 90.0}}}, "values": {"surface_energy_J_per_m2": 0.49, "cleavage_energy_meV_per_A2": 60.9, "work_function_eV": 3.21, "tensile_surface_stress_averaged_over_directions_N_per_m": 0.6, "outer_atoms_move_out_from_slab_middle_A": {"Sr": -0.02}, "moment_within_spheres_of_topmost_atoms_μB": {"Co": 0.57}, "their_moment_within_spheres_in_the_crystal_μB": {"Co": 0.6}}, "ground_state": {"method": "r²SCAN+rVV10", "program": "dft", "energy_above_hull_meV_per_atom": 79, "magnetic_order": "ferromagnetic", "kind_of_order_is_decided_in_this_method": false}, "notes_on_the_results": {"notes": ["The remaining notes are on the crystal's structure and ground state.", "An estimate puts this formula's other structure higher. It rests on a stored DFT result in the DFT code's r²SCAN, shifted by a fit to the scale of the DFT code's r²SCAN+rVV10. Only the shift depends on a structure that a learned potential relaxed.", "The magnetic order is undecided, since the lowest states are too close to rank with confidence."]}, "run_times": {"this_property": ["The learned potential PET-OMat, first guess at the structure, which DFT may not use (6 atoms): 7 s on 4 vCPUs (Intel Xeon).", "The learned potential PET-OMat, screening and relaxations of candidate slabs (at most 96 atoms, 12 faces): 2.0 min on 16 vCPUs (AMD EPYC).", "r²SCAN+rVV10 relaxation in a fixed cell (12 atoms, 100 k-points, spin-polarised, cell with vacuum, 4 steps): 13 s on 16 vCPUs (AMD EPYC).", "r²SCAN+rVV10 single point, 2 runs (spin-polarised): 13 s (6 atoms, 1,800 k-points) and 38 s (12 atoms, 225 k-points, cell with vacuum) on 16 vCPUs.", "Together these used 50 vCPU-minutes."]}}